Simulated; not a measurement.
{"formula": "La2SnF8", "space_group": "C2/m", "property": "effective masses", "method": {"name": "r²SCAN without spin–orbit coupling or phonons, as the bare bands' conductivity masses, averaged over each edge's carriers at 300 K", "program": "The DFT code and BoltzTraP2 26.3.1"}, "notes": ["A carrier's mass is the harmonic mean over directions.", "The distance to the next band is the least at one k-point, among the states within 0.1 eV of the edge.", "A density-of-states mass gives the effective density of states at 300 K, and can lie under the conductivity mass where a band isn't parabolic.", "Spin–orbit coupling on its heavy atoms can change the masses markedly.", "Values are capped at 50 mₑ. A heavier mass is only rough, and the interpolation's noise can make it far too light.", "Coordinates of k are in the reciprocal axes of the conventional cell.", "The remaining notes are on the crystal's structure and ground state.", "The gap of a halide in r²SCAN is typically 25 to 35% too narrow, by our tests."], "caution": "Some of these results are doubtful; see the notes after them.", "structure": {"cell": {"a": 14.515, "b": 4.006, "c": 5.841, "beta": 112.19}, "sites": [["La", "4i", 0.3286, 0, 0.3261], ["Sn", "2a", 0, 0, 0], ["F", "4i", 0.0973, 0, 0.4479], ["F", "4i", 0.1754, 0, 0.9542], ["F", "4i", 0.2896, 0, 0.6859], ["F", "4i", 0.4731, 0, 0.2219]], "relaxed_in": "r²SCAN", "starting_structure": "a calculated one from the Alexandria database"}, "values": {"electron_mass_mₑ": 3.9, "electron_masses_by_direction_mₑ": {"along b": 2.8, "at 4° from [10−1]": 3.5, "at 22° from the normal to the ab plane": 8.8}, "electron_density_of_states_mass_mₑ": 3.2, "effective_density_of_conduction_states_at_300_K_per_cm3": 1.4e+20, "conduction_bottom_at": "zone-boundary point k = (1, 0, 0)", "distance_to_the_next_conduction_band_eV": 0.12, "hole_mass_mₑ": 4.7, "hole_masses_by_direction_mₑ": {"along b": 1.6, "along c": 36, "normal to the bc plane": "over 50"}, "hole_density_of_states_mass_mₑ": 9.9, "effective_density_of_valence_states_at_300_K_per_cm3": 7.8e+20, "valence_top_at": "zone-boundary point k = (0.5, 0.5, 0)", "distance_to_the_next_valence_band_eV": 2.32}, "ground_state": {"method": "r²SCAN", "program": "dft", "energy_above_hull_meV_per_atom": 64, "magnetic_order": "none"}, "notes_on_the_results": {"notes": ["Holes, whose edge lies at the zone-boundary point k = (0.5, 0.5, 0): 1.65 mₑ along b, 35.7 along c and 1400 normal to the bc plane, with a harmonic mean of 4.72. Their density-of-states mass, with all bands and valleys, is 9.85 mₑ. At the edge's own wavevector, the next band lies 2.50 eV lower. Among the states within 0.1 eV of the edge, that vertical distance falls to about 2.32 eV."], "on_the_method": {"known_error": "We have no test on bands as narrow as its electrons' and holes', whose masses depend strongly on the functional, and whose real carriers often hop as small polarons."}}, "run_times": {"this_property": ["r²SCAN single point with band energies, 2 runs (11 atoms, 64 k-points): 7 s (bands at 1 k-point) and 14 s (bands at 94 k-points) on 4 vCPUs (AMD EPYC).", "r²SCAN single point with band energies, 3 runs (11 atoms, 64 k-points): from 9 s to 14 s (both of those: bands at 320 k-points) on 16 vCPUs (AMD EPYC), summing to 35 s.", "BoltzTraP2, band interpolation and Boltzmann transport (11 atoms, 15 bands, 356 irreducible k-points): 8 s on 4 vCPUs (AMD EPYC).", "Together these used 11 vCPU-minutes."]}}